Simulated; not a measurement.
{"formula": "NiIrPt6", "space_group": "I4/mmm", "property": "Mössbauer parameters", "of": {"nucleus": "193Ir"}, "method": {"name": "r²SCAN", "program": "dft", "known_error": "These runs use the DFT code's usual PAW data, as the ground state did."}, "notes": ["The hyperfine field rests on the calculated magnetic order, leaves out its orbital and dipolar parts, which can be as large, and isn't given as a value. It has hardly been tested at this nucleus, and may be several times off.", "Spin–orbit coupling is left out, which can move the gradients at and beside Ir and Pt. In our tests it moved some heavy elements' by next to nothing, and Bi's in Bi₂Se₃ by over half.", "The gradients are those of the magnetic state, whose order, uneven filling of the orbitals or slight distortion can give a site a gradient or an asymmetry that the structure's symmetry forbids.", "The remaining notes are on the crystal's structure and ground state.", "r²SCAN can give a metal moments that are too large, or that the real one lacks, and can choose the wrong order."], "structure": {"cell": {"a": 3.867, "c": 15.699}, "sites": [["Ni", "2a", 0, 0, 0], ["Ir", "2b", 0, 0, 0.5], ["Pt", "4e", 0, 0, 0.2517], ["Pt", "8g", 0, 0.5, 0.1185]], "relaxed_in": "r²SCAN", "starting_structure": "a calculated one from the Alexandria database"}, "values": {"sites": {"Ir": {"isomer_shift_mm_per_s": -0.21, "quadrupole_splitting_mm_per_s": -0.83, "Vzz_1e21_V_per_m2": -5.41, "asymmetry": 0, "Vzz_axis": "along c", "contact_hyperfine_field_T": null}}}, "ground_state": {"method": "r²SCAN", "program": "dft", "energy_above_hull_meV_per_atom": 34, "magnetic_order": "ferromagnetic"}, "notes_on_the_results": {"notes": ["The parameters are for atoms at rest. Velocities are for the γ ray of 73 keV. The splitting has the sign of eQVzz, for the ground level's tabulated quadrupole moment Q of +751 mb (Stone, IAEA, INDC(NDS)-0833, 2021).", "At Ir the calculation gives a contact hyperfine field of −15.3 T, counted as positive along the crystal's net spin moment.", "By Löwdin's projections in the DFT code, Ir's d orbitals hold 7.92 electrons, and dxy + dx²−y² − (dxz + dyz)/2 − dz² is +0.10, with z along the axis of Vzz. These counts move charge from anions to cations, so they compare only between sites with like neighbours, and to about 0.03 electron. A positive imbalance makes Vzz more positive, but uneven p orbitals, which aren't counted, often outweigh it.", "The isomer shift is against Ir metal, from the density at the nucleus by a straight line that is fitted to the measured shifts of 7 sites. So few sites make the known error itself unsure, and five of them are complex ions, which we calculated in salts of our own choice."]}, "run_times": {"this_property": ["r²SCAN single point with electric field gradients (8 atoms, 3,456 k-points, spin-polarised): 57 s on 16 vCPUs (Intel Xeon).", "r²SCAN single point with electric field gradients on a coarser k-mesh as a check (8 atoms, 1,600 k-points, spin-polarised): 1.8 min on 4 vCPUs (Intel Xeon).", "r²SCAN single point (8 atoms, 800 k-points, spin-polarised): 2.6 min on 4 vCPUs (AMD EPYC).", "Together these used 33 vCPU-minutes."]}}